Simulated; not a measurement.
{"formula": "Y6InSi2Te3", "space_group": "C2/m", "property": "orbital make-up of the electronic states", "method": {"name": "r²SCAN+rVV10, with Löwdin's projections of the states", "program": "our DFT code", "known_error": "In our tests on 61 crystals, our DFT code and VASP agreed within 0.05 eV on a centre and 1 point on a share nine times in ten, but another choice of orbitals often changes a share by 10 to 60% of itself, and typically moves a centre by 0.1 eV, or by 0.3 for an early metal's d and 0.7 for a metal's p."}, "notes": ["Our DFT code projects the states on free atoms' orbitals, made orthogonal by Löwdin's method, and our own script averages over energy, so counts and shares are approximate.", "A shell's centre is the mean energy of the middle 80% of its filled states, over all its element's atoms, and its marks are the means around their 10% and 90% points. Its count includes its share of the bonds, so a formally empty shell has one too.", "Energies are from the Fermi level, and states are counted down to −17 eV. A shell may have gaps between its marks, so its centre is a mean and needn't be a level. Weight in a distant band can pull a mark far out, and the centre too.", "Densities of states are of both spins, and are converged to about 5%, except beside narrow peaks and in dips. Those at the Fermi level are averaged over about 0.1 eV, so beside a steep edge they take in its tail.", "The rest of the states lies in shells that aren't named, such as most elements' outer s, or in no orbital, as between the atoms. Most metals' empty p shells aren't projected on, so their neighbours' counts and shares take in part of that weight.", "The d shell of Y is wide enough to take in part of the neighbours' states, so its weight in the filled states and at the Fermi level can be too high.", "These states are calculated without spin–orbit coupling, which would split In 5p and Te 5p."], "values": {"filled_shells": {"Y 4d": {"electrons_per_atom": 2.0, "centre_eV": -2.29, "lower_mark_eV": null, "upper_mark_eV": -0.3}, "In 5s": {"electrons_per_atom": 1.3, "centre_eV": -5.31, "lower_mark_eV": -6.0, "upper_mark_eV": -3.6}, "In 5p": {"electrons_per_atom": 2.4, "centre_eV": -1.0, "lower_mark_eV": -3.7, "upper_mark_eV": -0.2}, "Si 3p": {"electrons_per_atom": 3.3, "centre_eV": -1.45, "lower_mark_eV": -2.7, "upper_mark_eV": -0.6}, "Te 5s": {"electrons_per_atom": 1.6, "centre_eV": -11.89, "lower_mark_eV": -12.3, "upper_mark_eV": -11.3}, "Te 5p": {"electrons_per_atom": 4.5, "centre_eV": -3.54, "lower_mark_eV": -4.6, "upper_mark_eV": -2.2}}, "states_at_the_fermi_level_per_eV_per_atom": 0.33, "mean_states_per_eV_per_atom_in_ranges_from_the_fermi_level": {"−1.5 to 0 eV": 0.65, "−0.3 to 0 eV": 0.54, "0 to 0.3 eV": 0.27, "0 to 1.5 eV": 0.33}, "shares_at_the_fermi_level_percent": {"Y 4d": 56, "In 5p": 23, "Si 3p": 12, "Te 5p": 6, "the rest": 3}, "states_at_the_fermi_level_per_eV_per_atom_of_its_element": {"Y 4d": 0.37, "In 5s": 0.004, "In 5p": 0.9, "Si 3p": 0.23, "Te 5s": 0.004, "Te 5p": 0.079}}, "structure": {"cell": {"a": 18.87, "b": 4.21, "c": 8.745, "beta": 105.09}, "sites": [["Y", "4i", 0.1675, 0, 0.1057], ["Y", "4i", 0.1748, 0, 0.5647], ["Y", "4i", 0.4914, 0, 0.7454], ["In", "2a", 0, 0, 0], ["Si", "4i", 0.3331, 0, 0.6667], ["Te", "2c", 0, 0, 0.5], ["Te", "4i", 0.3352, 0, 0.1691]], "relaxed_in": "r²SCAN+rVV10", "starting_structure": "a calculated one from the Alexandria database"}, "ground_state": {"method": "r²SCAN+rVV10", "program": "our DFT code", "energy_above_hull_meV_per_atom": 85, "magnetic_order": "none"}, "notes_on_the_results": {"notes": ["Part of Y 4d lies far down, among the s bands, which pull its lower mark down to −7.0 eV, so that isn't given as a value.", "Within 1.5 eV of the Fermi level the density of states, per eV and atom and averaged over about 0.1 eV, is highest (0.97) at −1.30 eV. It stays above half of that from −1.78 to −0.98 eV, which reaches beyond those 1.5 eV. Within 1.5 eV of the Fermi level it is lowest (0.22) at +0.40 eV."]}, "run_times": {"this_property": ["Our DFT code, r²SCAN+rVV10 single point with density of states (12 atoms, 405 k-points, 2,048-point k-mesh for the density of states): 2.1 min on 16 vCPUs (Intel Xeon)."]}}